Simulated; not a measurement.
{"series": "an adatom's exchange into the top layer, as the dopant changes (its sublattice: cation sites; crystal: InN; face: (11-20); cover: none)", "what_changes": "the dopant", "about": "These values are gathered from the members' own records, and the series may have further members that aren't given here. A pair of members is compared in the methods that have both. The methods disagree on it if two put it in opposite orders, each by more than any stated margin, and it's otherwise too close to tell if one is within that margin. Signs are counted likewise. A percentage is null where the mean size is within the margin. Agreement between methods doesn't show that they're right.", "quantities": [{"quantity": "the barrier from the lowest earlier minimum on the surface to the saddle, in eV", "methods_and_checks": ["Plane-wave PAW DFT on slabs in the DFT code, with no zero-point terms. A learned potential proposed the structures, r²SCAN+rVV10 converged them, and any other method is a single point on those. This sort of step hasn't been checked against measurements. Where 17 of our saddles' energies from the gas were set against experiments, mostly for small molecules on silicon and metals, r²SCAN+rVV10 was off by 0.38 eV on average (70% of their mean size), and too low in 16. On the same structures the error was 0.30 eV (55%) in rev-vdW-DF2, 0.28 eV (51%) in RPBE. RPBE has no dispersion term, so can put a state that dispersion binds, as it does a large adsorbed molecule, far too high. The methods' agreement is therefore also counted without it."], "members": [{"member": "Be", "note": "The program warned of one of its states in HSE06-D3(BJ).", "r²SCAN+rVV10": 0.62, "HSE06-D3(BJ)": 0.74, "rev-vdW-DF2": 0.43, "RPBE": 0.44}, {"member": "Ga", "note": "The program warned of one of its states in HSE06-D3(BJ).", "r²SCAN+rVV10": 1.17, "HSE06-D3(BJ)": 1.3, "rev-vdW-DF2": 1.06, "RPBE": 1.11}, {"member": "Ge", "r²SCAN+rVV10": 0.76, "HSE06-D3(BJ)": 0.78, "rev-vdW-DF2": 0.68, "RPBE": 0.64}, {"member": "Mg", "r²SCAN+rVV10": 0.44, "HSE06-D3(BJ)": 0.6, "rev-vdW-DF2": 0.38, "RPBE": 0.38}, {"member": "Sc", "note": "The program warned of one of its states in HSE06-D3(BJ).", "r²SCAN+rVV10": 0.05, "HSE06-D3(BJ)": 0.08, "rev-vdW-DF2": 0.03, "RPBE": 0.06}, {"member": "Si", "r²SCAN+rVV10": 0.08, "HSE06-D3(BJ)": 0.05, "rev-vdW-DF2": 0.07, "RPBE": 0.04}, {"member": "Zn", "r²SCAN+rVV10": 1.21, "HSE06-D3(BJ)": 1.34, "rev-vdW-DF2": 1.2, "RPBE": 1.22}], "agreement": {"margin": 0.03, "all methods but RPBE": {"on_each_member's_sign": {"agree": 6, "disagree": 0, "too_close_to_tell": 1}, "on_each_pair's_order": {"agree": 20, "disagree": 0, "too_close_to_tell": 1}}, "all methods": {"on_each_member's_sign": {"agree": 6, "disagree": 0, "too_close_to_tell": 1}, "on_each_pair's_order": {"agree": 20, "disagree": 0, "too_close_to_tell": 1}}, "HSE06-D3(BJ) against r²SCAN+rVV10": {"on_each_member's_sign": {"agree": 7, "disagree": 0}, "on_each_pair's_order": {"agree": 20, "disagree": 0, "too_close_to_tell": 1}, "mean_difference": 0.08, "mean_absolute_difference_as_percent_of_the_mean_size": 14.3, "mean_absolute_difference_in_changes_between_members_as_percent_of_their_mean_size": 14.9}, "rev-vdW-DF2 against r²SCAN+rVV10": {"on_each_member's_sign": {"agree": 6, "disagree": 0, "too_close_to_tell": 1}, "on_each_pair's_order": {"agree": 20, "disagree": 0, "too_close_to_tell": 1}, "mean_difference": -0.0686, "mean_absolute_difference_as_percent_of_the_mean_size": 11.1, "mean_absolute_difference_in_changes_between_members_as_percent_of_their_mean_size": 13.4}, "RPBE against r²SCAN+rVV10": {"on_each_member's_sign": {"agree": 7, "disagree": 0}, "on_each_pair's_order": {"agree": 20, "disagree": 0, "too_close_to_tell": 1}, "mean_difference": -0.0629, "mean_absolute_difference_as_percent_of_the_mean_size": 11.1, "mean_absolute_difference_in_changes_between_members_as_percent_of_their_mean_size": 14.2}}}, {"quantity": "the largest rise on the whole way from the reactants to the products, any desorption included, in eV", "methods_and_checks": ["Plane-wave PAW DFT on slabs in the DFT code, with no zero-point terms. A learned potential proposed the structures, r²SCAN+rVV10 converged them, and any other method is a single point on those. This sort of step hasn't been checked against measurements. Where 17 of our saddles' energies from the gas were set against experiments, mostly for small molecules on silicon and metals, r²SCAN+rVV10 was off by 0.38 eV on average (70% of their mean size), and too low in 16. On the same structures the error was 0.30 eV (55%) in rev-vdW-DF2, 0.28 eV (51%) in RPBE. RPBE has no dispersion term, so can put a state that dispersion binds, as it does a large adsorbed molecule, far too high. The methods' agreement is therefore also counted without it."], "members": [{"member": "Be", "note": "The program warned of one of its states in HSE06-D3(BJ).", "r²SCAN+rVV10": 0.62, "HSE06-D3(BJ)": 0.74, "rev-vdW-DF2": 0.43, "RPBE": 0.44}, {"member": "Ga", "note": "The program warned of one of its states in HSE06-D3(BJ).", "r²SCAN+rVV10": 1.17, "HSE06-D3(BJ)": 1.3, "rev-vdW-DF2": 1.06, "RPBE": 1.11}, {"member": "Ge", "r²SCAN+rVV10": 0.76, "HSE06-D3(BJ)": 0.78, "rev-vdW-DF2": 0.68, "RPBE": 0.64}, {"member": "Mg", "r²SCAN+rVV10": 0.44, "HSE06-D3(BJ)": 0.6, "rev-vdW-DF2": 0.38, "RPBE": 0.38}, {"member": "Sc", "note": "The program warned of one of its states in HSE06-D3(BJ).", "r²SCAN+rVV10": 0.05, "HSE06-D3(BJ)": 0.08, "rev-vdW-DF2": 0.03, "RPBE": 0.06}, {"member": "Si", "r²SCAN+rVV10": 0.08, "HSE06-D3(BJ)": 0.05, "rev-vdW-DF2": 0.07, "RPBE": 0.04}, {"member": "Zn", "r²SCAN+rVV10": 1.21, "HSE06-D3(BJ)": 1.34, "rev-vdW-DF2": 1.2, "RPBE": 1.22}], "agreement": {"margin": 0.03, "all methods but RPBE": {"on_each_member's_sign": {"agree": 6, "disagree": 0, "too_close_to_tell": 1}, "on_each_pair's_order": {"agree": 20, "disagree": 0, "too_close_to_tell": 1}}, "all methods": {"on_each_member's_sign": {"agree": 6, "disagree": 0, "too_close_to_tell": 1}, "on_each_pair's_order": {"agree": 20, "disagree": 0, "too_close_to_tell": 1}}, "HSE06-D3(BJ) against r²SCAN+rVV10": {"on_each_member's_sign": {"agree": 7, "disagree": 0}, "on_each_pair's_order": {"agree": 20, "disagree": 0, "too_close_to_tell": 1}, "mean_difference": 0.08, "mean_absolute_difference_as_percent_of_the_mean_size": 14.3, "mean_absolute_difference_in_changes_between_members_as_percent_of_their_mean_size": 14.9}, "rev-vdW-DF2 against r²SCAN+rVV10": {"on_each_member's_sign": {"agree": 6, "disagree": 0, "too_close_to_tell": 1}, "on_each_pair's_order": {"agree": 20, "disagree": 0, "too_close_to_tell": 1}, "mean_difference": -0.0686, "mean_absolute_difference_as_percent_of_the_mean_size": 11.1, "mean_absolute_difference_in_changes_between_members_as_percent_of_their_mean_size": 13.4}, "RPBE against r²SCAN+rVV10": {"on_each_member's_sign": {"agree": 7, "disagree": 0}, "on_each_pair's_order": {"agree": 20, "disagree": 0, "too_close_to_tell": 1}, "mean_difference": -0.0629, "mean_absolute_difference_as_percent_of_the_mean_size": 11.1, "mean_absolute_difference_in_changes_between_members_as_percent_of_their_mean_size": 14.2}}}, {"quantity": "the reaction energy, in eV", "methods_and_checks": ["Plane-wave PAW DFT on slabs in the DFT code, with no zero-point terms. A learned potential proposed the structures, r²SCAN+rVV10 converged them, and any other method is a single point on those. This sort of step hasn't been checked against measurements. Where 17 of our saddles' energies from the gas were set against experiments, mostly for small molecules on silicon and metals, r²SCAN+rVV10 was off by 0.38 eV on average (70% of their mean size), and too low in 16. On the same structures the error was 0.30 eV (55%) in rev-vdW-DF2, 0.28 eV (51%) in RPBE. RPBE has no dispersion term, so can put a state that dispersion binds, as it does a large adsorbed molecule, far too high. The methods' agreement is therefore also counted without it."], "members": [{"member": "Be", "r²SCAN+rVV10": -2.13, "HSE06-D3(BJ)": -2.2, "rev-vdW-DF2": -2.3, "RPBE": -2.3}, {"member": "Ga", "r²SCAN+rVV10": -1.27, "HSE06-D3(BJ)": -1.31, "rev-vdW-DF2": -1.18, "RPBE": -1.18}, {"member": "Ge", "r²SCAN+rVV10": -1.57, "HSE06-D3(BJ)": -1.66, "rev-vdW-DF2": -1.44, "RPBE": -1.44}, {"member": "Mg", "r²SCAN+rVV10": -1.17, "HSE06-D3(BJ)": -1.18, "rev-vdW-DF2": -1.19, "RPBE": -1.28}, {"member": "Sc", "r²SCAN+rVV10": -3.49, "HSE06-D3(BJ)": -3.55, "rev-vdW-DF2": -3.34, "RPBE": -3.31}, {"member": "Si", "r²SCAN+rVV10": -3.18, "HSE06-D3(BJ)": -3.27, "rev-vdW-DF2": -2.97, "RPBE": -2.97}, {"member": "Zn", "r²SCAN+rVV10": -0.43, "HSE06-D3(BJ)": -0.41, "rev-vdW-DF2": -0.46, "RPBE": -0.45}], "agreement": {"margin": 0.03, "all methods but RPBE": {"on_each_member's_sign": {"agree": 7, "disagree": 0}, "on_each_pair's_order": {"agree": 20, "disagree": 0, "too_close_to_tell": 1}}, "all methods": {"on_each_member's_sign": {"agree": 7, "disagree": 0}, "on_each_pair's_order": {"agree": 20, "disagree": 1}}, "HSE06-D3(BJ) against r²SCAN+rVV10": {"on_each_member's_sign": {"agree": 7, "disagree": 0}, "on_each_pair's_order": {"agree": 21, "disagree": 0}, "mean_difference": -0.0486, "mean_absolute_difference_as_percent_of_the_mean_size": 2.9, "mean_absolute_difference_in_changes_between_members_as_percent_of_their_mean_size": 3.7}, "rev-vdW-DF2 against r²SCAN+rVV10": {"on_each_member's_sign": {"agree": 7, "disagree": 0}, "on_each_pair's_order": {"agree": 20, "disagree": 0, "too_close_to_tell": 1}, "mean_difference": 0.0514, "mean_absolute_difference_as_percent_of_the_mean_size": 6.0, "mean_absolute_difference_in_changes_between_members_as_percent_of_their_mean_size": 11.7}, "RPBE against r²SCAN+rVV10": {"on_each_member's_sign": {"agree": 7, "disagree": 0}, "on_each_pair's_order": {"agree": 20, "disagree": 1}, "mean_difference": 0.0443, "mean_absolute_difference_as_percent_of_the_mean_size": 6.9, "mean_absolute_difference_in_changes_between_members_as_percent_of_their_mean_size": 13.3}}}]}